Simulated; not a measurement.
{"formula": "NpTa2N5", "space_group": "Cmcm", "property": "magnetic ground state among collinear orders", "method": {"name": "r²SCAN", "program": "dft", "known_error": "On compounds of Ce, Yb and the actinides in our tests, it told rightly whether a magnet has a net moment or is an antiferromagnet in 29 of 41, and gave moments to 30 of 43 that have no magnetic order."}, "notes": ["The moments are spins alone, and a site's is that within a sphere whose radius is about 0.4 of its atom's shortest bond.", "A label such as N2 counts that element's sites, in the structure's order.", "The values with spin–orbit coupling rest on a further run, with no atom moved and the spins started along c. All the others leave it out. A small change in an actinide's spin doesn't show that the coupling matters little.", "A partly filled 5f shell has several states in r²SCAN, and a calculation can end in one that is up to 0.1 eV per atom above the lowest, with another gap and another ranking of the magnetic orders.", "The moments on neptunium are the spins alone, without the orbital moment, which opposes the spin and is usually as large or larger. The real moments on neptunium, and their order, may be quite different, or they may vanish.", "r²SCAN puts the filled 5f levels of neptunium too high and the empty ones too low, so the real gap may be much wider than r²SCAN's."], "caution": "Some of these results are doubtful; see the notes after them.", "structure": {"cell": {"a": 3.944, "b": 10.483, "c": 10.701}, "sites": [["Np", "4c", 0, 0.1898, 0.25], ["Ta", "8f", 0, 0.1345, 0.5631], ["N", "4c", 0, 0.7876, 0.25], ["N", "8f", 0, 0.0451, 0.1106], ["N", "8f", 0, 0.3061, 0.0688]], "relaxed_in": "r²SCAN", "starting_structure": "a calculated one from the Alexandria database"}, "values": {"magnetic_order": "antiferromagnetic", "kind_of_order_is_decided_in_this_method": true, "net_moment_μB_per_formula_unit": 0.0, "site_moments_μB": {"Np": [1.74, -1.74], "N2": [0.04, -0.04], "N3": [0.03, -0.03]}, "with_spin_orbit": {"sizes_of_spin_moments_μB": {"Np": 1.61}}, "without_it_on_the_same_k_points": {"sizes_of_spin_moments_μB": {"Np": 1.74}}, "list_of_orders": [{"order": "the ground state's order (spins opposed in all of the Np–Np pairs at 3.94 Å, half at 5.60 Å, half at 5.84 Å and all at 6.67 Å)", "energy_meV_per_magnetic_atom": -11.4}, {"order": "spins opposed in all of the Np–Np pairs at 3.94 Å, half at 5.60 Å, half at 5.84 Å and half at 6.67 Å", "energy_meV_per_magnetic_atom": -8.5}, {"order": "spins opposed in all of the Np–Np pairs at 3.94 Å, half at 5.60 Å, half at 5.84 Å and none at 6.67 Å", "energy_meV_per_magnetic_atom": -5.5}, {"order": "spins opposed in none of the Np–Np pairs at 3.94 Å, all at 5.60 Å, none at 5.84 Å and all at 6.67 Å", "energy_meV_per_magnetic_atom": -3.4}, {"order": "parallel spins", "energy_meV_per_magnetic_atom": 0}]}, "ground_state": {"method": "r²SCAN", "program": "dft", "energy_above_hull_meV_per_atom": 80}, "notes_on_the_results": {"notes": ["By their coarse meshes of k-points, the list's energies can be several meV off.", "Spins are opposed in all of the Np–Np pairs at 3.94 Å and in half at 5.60 Å. The spins form (110) layers 1.4 to 2.3 Å apart, two up and two down.", "This is the lowest state found from 17 collinear starts. The list's distances and energies, per Np, are from rougher runs with fewer k-points, on one structure close to the final one. With the two compared states relaxed and with the full k-points, this state lies 11.3 meV per Np below parallel spins. The list leaves out further states, from −0.8 up."]}}